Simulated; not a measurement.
{"title": "Selective deposition: MoOCl₄ [tetrachlorooxomolybdenum] on a layer of the inhibitor pyridine on bare W(110)", "layer": {"each_molecule_binds_by": "pyridine → C₅H₄N* + ½ H₂", "molecules_in_the_full_cell": 7, "molecules_per_nm2": 4.7, "note": "The layer is taken as given here, whether or not it would form and last at a process's temperature."}, "notation": "A star marks what is bound to the surface, and an inhibitor's group is written as its formula in square brackets.", "series": [{"series": "Selective deposition: MoOCl₄ [tetrachlorooxomolybdenum] on a layer of pyridine on each surface", "what_changes": "the surface"}, {"series": "Selective deposition: each precursor on a layer of pyridine on bare W(110)", "what_changes": "the precursor"}, {"series": "Selective deposition: MoOCl₄ [tetrachlorooxomolybdenum] on a layer of each inhibitor on bare W(110)", "what_changes": "the inhibitor"}], "method": {"slab": "The slab was cut from the bulk crystal, with 4 atomic layers. The lowest 2 are held at the bulk's places. Its pattern was then repeated in a wider cell. Learned potentials proposed the layer's packing. For this record DFT relaxed all but the 42 held atoms of the slab's 154 (W₈₄C₃₅H₂₈N₇), in a periodic cell of 12.94 by 12.94 Å at 118° (1.48 nm²) that is 27.5 Å high. Those atoms and that height are the full layer's.", "dft": "Plane-wave PAW DFT, with a cutoff of 540 eV (around which the plane waves fade out), a 2×2 mesh of k-points shifted from Γ by 0.5 and 0.5 of a step, Gaussian smearing of 0.2 eV and a dipole correction. Each gas is one molecule in a box, at the same cutoff. Structures were converged on r²SCAN+rVV10's own forces, to 0.05 eV/Å, or at worst 0.1, unless a doubt says otherwise, by our optimiser, in which a learned potential only chooses the next point. Each energy is then a single point with a search for lower electronic states, magnetic ones included. The values in optB88-vdW and rev-vdW-DF2 are such single points on r²SCAN+rVV10's structures, and not those methods' own minima or saddles.", "search": "The structures were proposed by the potential PET-MAD (PET-MAD-S 1.6, learned from r²SCAN without spin), with D3(BJ) added. For binding, the whole precursor was dropped on the layer from up to 32 starts, and the lowest were briefly annealed with the layer. A reaction's own start counts as bound too, unless the potential's way in to it has a hump that would hinder it. A lower start behind such a hump is noted, or listed as a reaction if it binds by over 1.8 eV. Each search's energies count from the lowest, in DFT, of a few forms of the layer alone, among them any lower one that it had itself made. These reactions were searched, unless a note says otherwise: the sort that is fastest on the clean face and up to two others, at the roomiest places that the layer leaves, and the likeliest of a few sorts of attack on the inhibitor. For each, the precursor was lowered into the layer from up to 32 starts, held with its bonds half made, and annealed. The lowest structures were climbed to saddles, or scanned along those bonds. Where the top was low, the precursor was also drawn back out by stages, to look for a higher point on its way in. DFT then converged the best path's top and its products, but didn't follow the path between them. A saddle has a negative curvature in DFT along the reacting bonds, and may have soft unstable motions besides. Where none was reached, the top is a structure that springs held, without the springs' energy, which can lie above or below the true saddle. Where the way in has a top too, the values are for the one whose free energy at 500 K is estimated to be higher, and each rate takes whichever is higher by its own method and temperature. A second learned potential also annealed some of the best structures, and its structure is used where DFT found that clearly lower. A lower pose or path, or another reaction altogether, may exist.", "warnings": "The optimiser's points go through the program's interface for dynamics, which can warn of a trajectory's energy whenever the search jumps to an unrelated structure. A real change of electronic state at a given structure shows against its single point, and is then listed as a doubt.", "states": "All of these are r²SCAN+rVV10's, unless a key names another method. An atom's number is its place in the cell, and a bonded neighbour is any atom within about 1.3 times the sum of the covalent radii, which at a saddle can be a mere contact. Energies count from the surface before the step, with any arriving gas far away. The dipole is the whole cell's, and is positive where its positive end is on top. The room above a site is the mean distance to the inhibitors' nearest heavy atom from points 1.5, 3 and 4.5 Å above it, each counted up to 6 Å. Positions are those of the precursor and the atoms that hold it, with the vacuum along +z.", "rates": "Rates are by transition-state theory, from each named method's energies on r²SCAN+rVV10's structures, with a value for each temperature. The spread is the range of the methods' logarithms. rev-vdW-DF2 and optB88-vdW are close kin, so their agreement shows little. Gases are ideal, with their translation, rigid rotation, symmetry number and spin. Vibrations from the clean face are r²SCAN+rVV10's harmonic ones for the same sort of state without the inhibitor, so they leave out any entropy that crowding takes. Estimated vibrations come from a rule of ours, which turns a gas's rigid motions into soft vibrations and is fitted to calculated ones, so their prefactors are only typical ones. On 919 calculated states, most of them outside that fit, it misses the free energy's thermal part by 12% on average (about 13-fold in a rate at 280 °C), and by far more with bulky ligands, so it's shifted to match a like calculated state where there is one. Every site is taken to cover 0.2 nm², to match the calculated one, to ignore its neighbours and to trap each molecule that strikes it while it's empty. Desorption follows from that by detailed balance. “At once” marks a constant over kT/h, about 10¹³ s⁻¹, where this theory fails and no spread is given. A reaction's rate is how fast an unreacted site is converted for good, if that were its only reaction. A product can fall back until its by-product leaves, or until a further step uses it up, which is assumed to take a second. Only the time that a site spends unreacted is counted, so a rate can exceed that step's. The rate includes the wait for a molecule, so it can't exceed the collisions, and methods that all reach that limit may still differ on the barrier. Tunnelling, other conformers and a weakly bound molecule's free gliding are left out, so the spread isn't the whole error. These are single steps on an ideal face, and not rates of growth."}, "known_errors": ["This method's transition states missed our check against measurements: r²SCAN+rVV10 put 18 of 19, mostly of small molecules on silicon and metals, lower against the gas than experiments do, and was off by 0.38 eV on average (76% of their mean size, or 3.7 decades in a rate at 250 °C), and rev-vdW-DF2 by 0.30 eV (59%). A second check judged r²SCAN+rVV10's mean errors by pass marks that we fixed beforehand. Its measurements are mostly of small molecules, and its desorptions mostly of weakly bound ones, near 200 K. The 55 free-energy barriers to desorption from metals were 22% off, mostly too high, which passes, but is no better than guessing one value for all (rev-vdW-DF2 was 30% off, mostly too low, and misses). Without Au and Ag r²SCAN+rVV10's error is 32%, which would miss. The 31 on bare oxides and graphite were 18% off, which passes (rev-vdW-DF2 was 29% off, and misses). The 20 prefactors of desorption were 1.5 decades off, mostly too high, which only just passes, but is no better than guessing one value for all. The 16 free-energy barriers to a first reaction on metals were 26% off, mostly too low, which misses (rev-vdW-DF2 was 26% off, mostly too low, and misses). The 14 free-energy barriers to a layer's decomposition on metals were 51% off, mostly too high, which misses, and is no better than guessing one value for all (rev-vdW-DF2 was 50% off, and misses). The worst was four times too high, in a perfect layer that left its fragments no free site, and 3 more layers gave no value. The 10 chances that a precursor reacts at a collision were 4.2 decades off, too high in 8, which misses, and is no better than guessing one value for all (rev-vdW-DF2 was 4.0 decades off, too high in 8, and misses). About half of those references are our estimates from the dose that saturates a face, whereas the calculation is for its best site. The 12 chances that H₂ or CH₄ reacts at a collision with a metal were 1.6 decades off, too high in 12, which passes (rev-vdW-DF2 was 1.0 decades off, too high in 10, and passes). The 43 full layers' densities were 27% off, which misses. On metals the outcome was right for 42 of 43 molecules that react on heating, and 18 of 27 that leave whole, which misses. Another 5 of its slowest cases hadn't ended. No rate was checked for a precursor of Mo, Ru or Hf, on a native oxide, or for any precursor on a layer.", "The layer is one packing in a small periodic cell, on an ideal slab, and a missing molecule repeats in every cell. A real layer has a range of gaps, and boundaries and dirt, and can spread aside to make room. A co-reactant can also change it, as by hydrolysing a silane's remaining ligands. So these numbers don't say whether a real film grows. No barrier in a layer has been checked against a measurement.", "Forty cases on layers were searched again, from another seed and with twice the effort. In r²SCAN+rVV10, 76 bound states moved by 0.06 eV on average (5% of the binding), and three were lower by 0.2 to 0.9 eV. 126 reactions' tops moved by 0.15 eV (13% of their mean distance from the gas's level): 12 were lower by 0.2 to 1.3 eV, and 14 higher by 0.2 to 1.0. So the fastest rate at 250 °C moved over a hundredfold on 17 of 75 faces. Both searches share their potentials and their rules for sites, and can miss the same path.", "Outside the rates, energies are electronic ones, extrapolated to no smearing, with no zero-point, thermal or entropy terms and no spin–orbit coupling. They hold for this slab and coverage, and the slab's size wasn't varied for this case.", "These are calculated steps on ideal slabs, and no forecast of whether or where a film grows, even where the methods agree. A rule that we built on such steps called 22 of 50 published cases of selective deposition rightly (44%), where always saying “no selectivity” gets 25."], "on_the_full_layer": {"the_layer_alone": {"room_above_the_roomiest_site_Å": 2.3, "work_function_eV": 2.75, "dipole_e_Å": 1.88}, "binding": {"doubts": ["Some of these results are doubtful; see the notes after them."], "value": {"quantity": "adsorption energy of the whole precursor, which is negative where it binds", "eV": {"r²SCAN+rVV10": -2.57, "optB88-vdW": -2.42, "rev-vdW-DF2": -2.15}, "agreement": "The slab's 3 methods with dispersion agree on the sign, and span 0.42 eV, or 16% of r²SCAN+rVV10's value."}, "held_by": "the charge that it has traded with the surface, with no bond or hydrogen bond, going by distances", "shortest_distances_Å": {"its Cl to an inhibitor's H": 2.66}, "height_of_its_Mo_above_the_undisturbed_layer's_highest_heavy_atom_Å": 2.1, "bader_charge_of_the_bound_molecule_e": -0.92, "notes_on_the_results": {"doubts": ["The bound precursor is partly or wholly an ion, with no bond to the face or the layer. Such ions repel, so this binding holds only for about one to a cell, and doesn't show that they would fill the sites. No hybrid checked that transfer of charge, which semilocal functionals tend to overstate."]}}, "reactions": [{"sort": "scission of its Mo–Cl bond", "equation": "MoOCl₄ → MoOCl₃* + Cl*", "outcome": "The learned potential found no barrier to the change of bonds, and DFT didn't test that.", "doubts": ["Some of these results are doubtful; see the notes after them."], "values": [{"quantity": "reaction energy with all the products on the surface, from the layer and the gas apart", "eV": {"r²SCAN+rVV10": -1.53, "optB88-vdW": -1.19, "rev-vdW-DF2": -1.05}, "agreement": "The slab's 3 methods with dispersion agree on the sign, and span 0.48 eV, or 31% of r²SCAN+rVV10's value."}], "states": [{"state": "the products on the surface", "energy_eV": -1.53, "lengths_Å": {"Mo155–Cl157": 3.6, "Cl157–W64": 2.56}, "height_of_its_Mo_above_the_undisturbed_layer's_highest_heavy_atom_Å": 0.4, "bonded_neighbours_Å": {"W64": "C149 2.15, Cl157 2.56, 10 W at 2.71 to 3.17", "Mo155": "O156 1.67, C95 2.21, C100 2.36, Cl160 2.34, Cl158 2.38, Cl159 2.50", "Cl157": "W65 2.42, W82 2.48, W64 2.56"}, "bader_charges_e": {"W64": 0.45, "Mo155": 2.07, "Cl157": -0.6}, "work_function_eV": 4.4, "dipole_e_Å": 0.53}], "positions_Å": {"the products on the surface": "W64 2.29 3.83 12.73; W65 2.15 6.61 12.57; W82 -0.35 5.41 12.71; C95 -2.21 6.94 16.70; C100 -1.30 7.37 15.67; Mo155 -0.23 6.48 17.57; O156 -0.04 5.01 16.79; Cl157 1.35 5.41 14.51; Cl158 1.77 6.38 18.85; Cl159 -0.25 8.92 18.08; Cl160 -1.57 5.85 19.38"}, "notes_on_the_results": {"doubts": ["The search moved inhibitors by up to 3.8 Å across the face, and the energies include that. No barrier to those moves was calculated, so the layer may block more than this shows."]}}, {"sort": "an attack at the N that anchors the inhibitor, with a ligand going to the face's W", "equation": "[C₅H₄N]* + MoOCl₄ → Cl* + [C₅H₄N]MoOCl₃*", "outcome": "Its products didn't keep their bonds as DFT relaxed them."}], "not_searched": ["The clean face's reaction MoOCl₄ → MoCl₂* + O* + Cl* + Cl*, in which further bonds part too wasn't searched here."], "note_on_the_rates": "They have each molecule wait as the bound ion, whose coverage isn't known. For the gas meeting an empty site, which is an upper limit, the fastest has a log10 rate of -0.2 per site per second at 250 °C in r²SCAN+rVV10.", "rates": {"celsius": [250, 400, 550], "gas_pressure_Pa": 10, "log10_collisions_with_a_site_per_second": [4.2, 4.1, 4.1], "the_whole_molecule": {"vibrations": "estimated", "entropy_of_adsorption_J_per_mol_K_at_400_C_and_1_bar": -166, "desorption": {"log10_prefactor_per_second_at_400_C": 16.6, "arrhenius_activation_energy_eV_at_400_C": {"r²SCAN+rVV10": 2.43, "rev-vdW-DF2": 2.0, "optB88-vdW": 2.28}, "log10_rate_constant_per_second": {"r²SCAN+rVV10": [-6.8, -1.6, 1.7], "rev-vdW-DF2": [-2.7, 1.6, 4.3], "optB88-vdW": [-5.4, -0.5, 2.6], "spread": [4.1, 3.2, 2.6]}}, "log10_share_of_sites_taken_if_it_did_not_react": {"r²SCAN+rVV10": [0.0, 0.0, 0.0], "rev-vdW-DF2": [0.0, 0.0, -0.4], "optB88-vdW": [0.0, 0.0, 0.0], "spread": [0.0, 0.0, 0.4]}}, "reactions": [{"equation": "MoOCl₄ → MoOCl₃* + Cl*", "note": "No barrier was found on the path to its product. By r²SCAN+rVV10 at 250 °C its product mostly falls back, so its rate rests on the assumed further step, and would be higher if that is quicker.", "vibrations": "from the clean face and estimated", "log10_rate_of_first_reaching_its_product_per_site_per_second": {"r²SCAN+rVV10": [1.8, 3.8, 4.0], "rev-vdW-DF2": [1.2, 3.5, 4.0], "optB88-vdW": [-0.1, 2.6, 3.9], "spread": [1.9, 1.2, 0.1]}, "log10_rate_per_site_per_second": {"r²SCAN+rVV10": [-11.2, -9.0, -7.6], "rev-vdW-DF2": [-11.8, -9.5, -8.4], "optB88-vdW": [-13.2, -10.5, -8.9], "spread": [2.0, 1.5, 1.3]}}]}}, "on_the_layer_with_one_molecule_missing": {"the_layer_alone": {"room_above_the_roomiest_site_Å": 2.8, "work_function_eV": 2.87, "dipole_e_Å": 1.78}, "binding": {"doubts": ["Some of these results are doubtful; see the notes after them."], "value": {"quantity": "adsorption energy of the whole precursor, which is negative where it binds", "eV": {"r²SCAN+rVV10": -3.22, "optB88-vdW": -2.14, "rev-vdW-DF2": -2.09}, "agreement": "The slab's 3 methods with dispersion agree on the sign, and span 1.13 eV, or 35% of r²SCAN+rVV10's value."}, "held_by": "bonding of its O to the face's W, bonding of its Cl to the face's W, bonding of its Mo to an inhibitor's C and bonding of its Mo to the face's W", "shortest_distances_Å": {"its Cl to the face's W": 2.51, "its O to the face's W": 2.05}, "height_of_its_Mo_above_the_undisturbed_layer's_highest_heavy_atom_Å": -1.2, "bader_charge_of_the_bound_molecule_e": -1.99, "notes_on_the_results": {"doubts": ["The search took the layer to a lower form. Relaxed alone in r²SCAN+rVV10, it lies 0.29 eV lower for the bound precursor, and that energy counts from it. No barrier to the layer's change was calculated."]}}, "reactions": [{"sort": "scission of its Mo–Cl bond", "equation": "MoOCl₄ → MoOCl₃* + Cl*", "outcome": "Its products didn't keep their bonds as DFT relaxed them."}], "not_searched": ["No further reaction was searched, since in the learned potential the precursor reacts freely with the face itself."], "rates": {"celsius": [250, 400, 550], "gas_pressure_Pa": 10, "log10_collisions_with_a_site_per_second": [4.2, 4.1, 4.1], "the_whole_molecule": {"vibrations": "estimated", "entropy_of_adsorption_J_per_mol_K_at_400_C_and_1_bar": -193, "desorption": {"log10_prefactor_per_second_at_400_C": 18.0, "arrhenius_activation_energy_eV_at_400_C": {"r²SCAN+rVV10": 3.08, "rev-vdW-DF2": 1.96, "optB88-vdW": 2.0}, "log10_rate_constant_per_second": {"r²SCAN+rVV10": [-11.8, -5.1, -0.9], "rev-vdW-DF2": [-0.9, 3.3, 6.0], "optB88-vdW": [-1.4, 3.0, 5.7], "spread": [10.9, 8.4, 6.9]}}, "log10_share_of_sites_taken_if_it_did_not_react": {"r²SCAN+rVV10": [0.0, 0.0, 0.0], "rev-vdW-DF2": [0.0, -0.1, -1.9], "optB88-vdW": [0.0, 0.0, -1.6], "spread": [0.0, 0.1, 1.9]}}}, "notes_on_the_results": {"doubts": ["No reaction with lasting products was found, which doesn't show that there is none."]}}, "run_times": ["annealing of the layer with the learned potential PET-MAD and D3(BJ), 2 runs (144 to 154 atoms): 564 to 697 s each on 16 vCPUs (AMD EPYC).", "search for the precursor's poses on the layer with the learned potential PET-MAD and D3(BJ), 2 runs (150 to 160 atoms): 881 to 939 s each on 16 vCPUs (AMD EPYC).", "search for the precursor's reaction in the layer with the learned potential PET-MAD and D3(BJ), 3 runs (150 to 160 atoms): 2,491 to 3,172 s each on 16 vCPUs (AMD EPYC, Intel Xeon).", "r²SCAN+rVV10 relaxation of a molecule in the DFT code, with the learned potential PET-MAD choosing the steps (6 atoms): 19 s on 8 vCPUs (AMD EPYC).", "r²SCAN+rVV10 single point of a molecule in the DFT code, with a search for lower electronic states (6 atoms): 23 s on 8 vCPUs (AMD EPYC).", "r²SCAN+rVV10 relaxation, with the learned potential PET-MAD choosing the steps, 14 runs (144 to 160 atoms): 61 to 2,923 s each on 16 vCPUs (AMD EPYC, Intel Xeon).", "anneals by molecular dynamics, and relaxations with a learned potential, and not DFT, 6 runs (150 to 160 atoms): 80 to 213 s each on one shared H100.", "r²SCAN+rVV10 single point, with a search for lower electronic states, 10 runs (144 to 160 atoms): 875 to 3,608 s each on 16 vCPUs (AMD EPYC, Intel Xeon).", "r²SCAN+rVV10 relaxation, with the learned potential PET-MAD choosing the steps, 3 runs (150 to 160 atoms): 708 to 2,445 s each on 32 vCPUs (AMD EPYC, Intel Xeon).", "r²SCAN+rVV10 single point, with a search for lower electronic states, 5 runs (150 to 160 atoms): 388 to 1,303 s each on 32 vCPUs (AMD EPYC, Intel Xeon).", "r²SCAN+rVV10 search for a saddle in the DFT code, with the learned potential PET-MAD choosing the steps, 2 runs (150 to 160 atoms): 1,000 to 3,930 s each on 16 vCPUs (AMD EPYC, Intel Xeon).", "r²SCAN+rVV10 search for a saddle in the DFT code, with the learned potential PET-MAD choosing the steps, 2 runs (150 to 160 atoms): 2,053 to 4,316 s each on 32 vCPUs (AMD EPYC, Intel Xeon).", "rev-vdW-DF2 single point, with a search for lower electronic states, 5 runs (144 to 160 atoms): 519 to 866 s each on 16 vCPUs (AMD EPYC, Intel Xeon).", "optB88-vdW single point, with a search for lower electronic states, 5 runs (144 to 160 atoms): 552 to 1,249 s each on 16 vCPUs (AMD EPYC, Intel Xeon).", "rev-vdW-DF2 single point of a molecule in the DFT code, with a search for lower electronic states (6 atoms): 56 s on 8 vCPUs (Intel Xeon).", "optB88-vdW single point of a molecule in the DFT code, with a search for lower electronic states (6 atoms): 19 s on 8 vCPUs (AMD EPYC).", "rev-vdW-DF2 single point, with a search for lower electronic states, 5 runs (150 to 160 atoms): 189 to 585 s each on 32 vCPUs (AMD EPYC, Intel Xeon).", "optB88-vdW single point, with a search for lower electronic states, 5 runs (150 to 160 atoms): 212 to 399 s each on 32 vCPUs (AMD EPYC)."]}